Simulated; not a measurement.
{"formula": "NbP", "space_group": "I4_1md", "property": "Seebeck coefficient against doping and temperature", "of": {"carriers": "holes"}, "method": {"name": "Boltzmann equation at a constant relaxation time, on r²SCAN's bands with spin–orbit coupling", "program": "The DFT code and BoltzTraP2 26.3.1", "known_error": "In our tests on six undoped semimetals at 300 K, it had the wrong sign in four, and missed the measured coefficients by 9 to 177 μV/K. Our only test on a doped crystal whose bands overlap by over 0.1 eV in r²SCAN was Cu₃SbSe₄, which is really a semiconductor, and there it missed measured coefficients by up to 340 μV/K."}, "notes": ["BoltzTraP2 interpolated the bands from 706 k-points that symmetry leaves distinct, and misses further points near the edges by about 2 meV.", "Each mass is that of one parabolic band with as many holes and the same conductivity or Seebeck coefficient. Those are of the holes alone, and count the undoped crystal's own among them.", "The values without an axis are for grains of all orientations side by side.", "While one sign of carrier conducts, the coefficient depends on how the relaxation time changes with energy, and not on its length. The second set of values has scattering in proportion to the density of states, which in doped crystals missed measurements by more, nearly always falling short, and sometimes had the wrong sign. Among undoped semimetals it had the measured sign in CoSi, NbP, NbAs and TaAs, but on r²SCAN's bands not in Fe₂VAl.", "Doping only moves the Fermi level in the static crystal's bands, which is crude at 10²¹ per cm³. Phonon drag and polarons are left out, and whether the crystal can be so doped or so heated isn't calculated."], "caution": "Some of these results are doubtful; see the notes after them.", "values": {"net_doping_per_cm3": [1e+18, 1e+19, 1e+20, 1e+21], "seebeck_coefficient_microvolt_per_K": {"300 K": [-25, -21, 34, 33], "600 K": [-13, -11, 17, 64], "900 K": [-13, -11, 3, 70]}, "seebeck_coefficient_with_scattering_by_density_of_states_microvolt_per_K": {"300 K": [9, 9, 7, -11], "600 K": [9, 9, 6, -19], "900 K": [6, 5, 3, -17]}, "seebeck_coefficient_by_axis_microvolt_per_K": {"a": {"300 K": [-27, -23, 30, 34], "600 K": [-15, -12, 15, 64], "900 K": [-12, -10, 3, 69]}, "c": {"300 K": [-8, 0, 64, 31], "600 K": [-4, 0, 33, 66], "900 K": [-18, -17, 1, 75]}}, "conductivity_over_relaxation_time_1e18_per_ohm_m_s": {"300 K": [28, 28, 29, 93], "600 K": [42, 42, 42, 85], "900 K": [58, 58, 58, 80]}, "conductivity_over_relaxation_time_by_axis_1e18_per_ohm_m_s": {"a": {"300 K": [37, 37, 38, 120], "600 K": [55, 55, 55, 110], "900 K": [75, 75, 75, 100]}, "c": {"300 K": [8.9, 8.8, 11, 41], "600 K": [16, 16, 17, 37], "900 K": [24, 24, 24, 35]}}, "undoped_seebeck_coefficient_microvolt_per_K": {"300 K": -26, "600 K": -14, "900 K": -13}, "undoped_seebeck_coefficient_with_scattering_by_density_of_states_microvolt_per_K": {"300 K": 9, "600 K": 9, "900 K": 6}, "undoped_seebeck_coefficient_by_axis_microvolt_per_K": {"a": {"300 K": -28, "600 K": -15, "900 K": -12}, "c": {"300 K": -9, "600 K": -4, "900 K": -18}}, "undoped_conductivity_over_relaxation_time_1e18_per_ohm_m_s": {"300 K": 28, "600 K": 42, "900 K": 58}, "undoped_conductivity_over_relaxation_time_by_axis_1e18_per_ohm_m_s": {"a": {"300 K": 37, "600 K": 55, "900 K": 75}, "c": {"300 K": 8.9, "600 K": 16, "900 K": 24}}, "undoped_carriers_of_each_sign_per_cm3": {"300 K": 5.7e+19, "600 K": 1.4e+20, "900 K": 2.9e+20}, "fermi_level_below_the_valence_band_top_eV": {"300 K": [0.14, 0.14, 0.18, 0.35], "600 K": [0.15, 0.15, 0.17, 0.33], "900 K": [0.15, 0.16, 0.17, 0.3]}, "conductivity_mass_in_electron_masses": {"300 K": [0.11, 0.11, 0.14, 0.3], "600 K": [0.18, 0.18, 0.19, 0.34], "900 K": [0.27, 0.27, 0.28, 0.4]}, "seebeck_mass_in_electron_masses": {"300 K": [0.55, 0.57, 0.73, 1.1], "600 K": [0.84, 0.84, 0.9, 1.2], "900 K": [1.1, 1.1, 1.1, 1.3]}, "highest_power_factor_over_relaxation_time_1e10_W_per_m_K2_s": {"300 K": 16, "600 K": 35, "900 K": 39}, "doping_at_that_power_factor_per_cm3": {"300 K": 4e+20, "600 K": 9e+20, "900 K": 1e+21}, "seebeck_coefficient_at_that_power_factor_microvolt_per_K": {"300 K": 56, "600 K": 67, "900 K": 70}, "overlap_of_these_bands_eV": 0.18}, "structure": {"cell": {"a": 3.34, "c": 11.448}, "sites": [["Nb", "4a", 0, 0, 0], ["P", "4a", 0, 0, 0.4171]], "relaxed_in": "r²SCAN", "starting_structure": "a calculated one from the Materials Project"}, "ground_state": {"method": "r²SCAN", "program": "dft", "energy_above_hull_meV_per_atom": 0, "magnetic_order": "none"}, "notes_on_the_results": {"notes": ["The undoped crystal's own electrons and holes change the coefficient by 10 μV/K or more up to 10²⁰ per cm³ at 300 K, up to 10²⁰ at 600 K and up to 10²¹ at 900 K, and the second set's often at heavier doping and lower temperature too. Those values, of which some even have their sign reversed, hang on the overlap, and on giving electrons and holes the same relaxation time. r²SCAN can close a real gap. HSE06 gives these bands no gap.", "The bands have an overlap of 0.18 eV, against an overlap of 0.21 eV without spin–orbit coupling. A narrow gap or an overlap can change much with the method, and these results with it.", "Within 0.3 eV of their top, the valence bands have maxima at a point near k = (0.21, 0, 0.99) (4 valleys, with one spin) and at a point near k = (0.21, 0, 0.99) (4 valleys, with one spin, 0.06 eV lower). Here k is in the reciprocal axes of the conventional cell. Valleys with a barrier of under 15 meV between them count as one. Where the coupling parts the spins, a valley that is named for a point may lie beside it.", "If the real crystal has a gap, even HSE06 may leave it too narrow or closed, since the structure was relaxed without one, which can move the bonds that set it.", "The undoped values hang on the overlap, and the coefficient above all on the assumption that electrons and holes have the same relaxation time. At 300, 600 and 900 K the two sets disagree even in its sign, so the bands alone don't settle it.", "The highest power factor is sought among the dopings of 10¹⁷ to 10²¹ per cm³ that give the coefficient the carriers' own sign, and leave the Fermi level within 0.5 eV of the overlap. At 900 K it is still rising at one of those limits. At 300, 600 and 900 K its coefficient is under 100 μV/K in size, so the carriers' own conduction of heat would leave a poor thermoelectric.", "The remaining notes are on the crystal's structure and ground state.", "The ground state's bands, in r²SCAN, touch or overlap only slightly, and that functional can close a real gap."]}, "run_times": {"this_property": ["r²SCAN+SOC single point with band energies, 4 runs (4 atoms, 800 k-points): from 9 s (bands at 65 k-points) to 35 s (bands at 252 k-points) on 16 vCPUs, summing to 85 s.", "BoltzTraP2, band interpolation and Boltzmann transport (4 atoms, 8 bands, 706 irreducible k-points): 57 s on 4 vCPUs (AMD EPYC).", "BoltzTraP2, band interpolation and search for valleys (4 atoms, 8 bands, 706 irreducible k-points): 47 s on 4 vCPUs (AMD EPYC).", "Together these used 30 vCPU-minutes."]}}